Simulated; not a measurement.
{"formula": "La2Hf2O7", "space_group": "Fd-3m", "property": "the electronic and static permittivities, Born charges and optical vibrations at Γ", "method": {"name": "the dielectric response, starting from the crystal as relaxed in PBE0", "program": "our DFT code", "run_in": "PBE0", "by_quantity": ["birefringence: PBE0, of the electrons alone, at long wavelengths; in size", "refractive index: PBE0, of the electrons alone, at long wavelengths"], "in_general": "Perturbation theory gives the electronic permittivity and, except in most magnets, the Born charges. Where it can't take the ground state's functional, another stands in. Harmonic vibrations give the ions' part. Against measurements, r²SCAN's electronic permittivity was typically 5% off (HSE06's 2%), at worst 31% high or 66% low, and the top frequency 3%. Across 120 crystals, r²SCAN's static permittivity was typically 4% off below 20, and 21% above. Our DFT code gives the electrons' response and force constants. A repeat uses VASP. Our own scripts take slopes where runs give only forces or Berry phases, impose symmetry and sum rules, find the modes, and apply Gonze and Lee's formulas.", "caveats": ["Our DFT code calculated the response to a field and the vibrations at Γ by perturbation theory in PBE0, for the relaxed crystal. The force constants come from a coarser k-mesh than usual, and are corrected by the change that r²SCAN shows between the two. The field's k-mesh was a little too coarse. So the response is corrected by two thirds of the change that r²SCAN shows from that mesh to a converged one, since HSE06's electronic permittivity changed by about that share in our tests.", "Those differ slightly, which adds to the error of any difference between the runs, and can by itself fail a check."]}, "structure": {"origin_choice": 2, "cell": {"a": 10.765}, "sites": [["La", "16c", 0, 0, 0], ["Hf", "16d", 0.5, 0.5, 0.5], ["O", "8a", 0.125, 0.125, 0.125], ["O", "48f", 0.4197, 0.125, 0.125]], "relaxed_in": "PBE0", "starting_structure": "a calculated one from the Materials Project"}, "values": {"electronic_permittivity": 4.03, "static_permittivity": 26.8, "refractive_index": 2.008, "birefringence": 0, "lowest_optical_vibration_at_Γ_in_cm⁻¹": 47, "highest_vibration_at_Γ_without_the_longitudinal_shift_in_cm⁻¹": 762, "highest_vibration_at_Γ_with_the_longitudinal_shift_in_cm⁻¹": 762}, "notes_on_the_results": {"notes": ["Our DFT code calculated the response to a field and the vibrations at Γ by perturbation theory in PBE0, for the relaxed crystal. The force constants come from a coarser k-mesh than usual, and are corrected by the change that r²SCAN shows between the two. The field's k-mesh was a little too coarse. So the response is corrected by two thirds of the change that r²SCAN shows from that mesh to a converged one, since HSE06's electronic permittivity changed by about that share in our tests. Uncorrected, its mean is 3.98.", "Electronic permittivity ε∞, with the ions held: 4.03. Well below the gap and above the vibrations, the mean gives a refractive index of 2.008.", "Born charges in e, as means over directions: La +4.08, Hf +5.31 (principal values +4.65, +5.64 and +5.64), O1 −2.79, O2 −2.67 (principal values −3.68, −2.39 and −1.92).", "Static permittivity, with the ions free and the cell held: 26.8. Of the 22.7 that the ions add to the mean, 8.92 comes from the vibration at 292 cm⁻¹ (kinetic energy 56% O, 32% Hf and 13% La), 5.35 from that at 167 cm⁻¹ (64% Hf and 27% O) and 4.33 from that at 134 cm⁻¹ (84% La and 11% O). The lowest vibration that adds 0.1 or more is at 86 cm⁻¹ (49% La and 46% Hf), and adds 3.02. The polar vibrations' mean frequency, weighted by what each adds and taken over inverse squares, is 154 cm⁻¹.", "Optical vibrations at Γ, without the longitudinal shift, run from 47 to 762 cm⁻¹, and number 63. The lowest one's kinetic energy is 98% La, and the highest one's 100% O. With the field that a long polar wave brings, the polar vibrations reach 655 cm⁻¹ at most, so the highest frequency is still the 762 of one that isn't polar."]}, "run_times": {"this_calculation": ["Our DFT code, PBE0 DFPT Γ-point phonons with their ground state (22 atoms, 16 k-points): 8.2 min on 16 vCPUs (AMD EPYC).", "Our DFT code, r²SCAN DFPT Γ-point phonons with their ground state, 2 runs (22 atoms): 20 s (16 k-points) and 28 s (3×3×3 k-mesh) on 16 vCPUs (AMD EPYC).", "Our DFT code, PBE0 single point (22 atoms, 2×2×2 k-mesh): 7 s on 16 vCPUs (AMD EPYC).", "Our DFT code, PBE0 DFPT permittivity and Born charges with their ground state (22 atoms, 2×2×2 k-mesh): 86 s on 16 vCPUs (AMD EPYC).", "Our DFT code, r²SCAN DFPT permittivity and Born charges with their ground state (22 atoms, 2×2×2 k-mesh): 94 s on 4 vCPUs (Intel Xeon).", "Our DFT code, r²SCAN DFPT permittivity and Born charges with their ground state (22 atoms, 3×3×3 k-mesh, further k-points of its own for the field's response): 11 s on 16 vCPUs (Intel Xeon).", "Together these used 3.0 vCPU-hours."]}}